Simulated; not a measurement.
{"series": "A metal's adatom takes a ligand from the terrace and desorbs (the metal and its face: Ir on Ir(111); the element that it takes: O; the atoms of that element that it already has: 1; its other ligands, which are O atoms: 0)", "what_changes": "the atoms of that element on the cell's terrace", "about": "These values are gathered from the members' own records, and the series may have further members that aren't given here. A pair of members is compared in the methods that have both. The methods disagree on it if two put it in opposite orders, each by more than any stated margin, and it's otherwise too close to tell if one is within that margin. Signs are counted likewise. A percentage is null where the mean size is within the margin. Agreement between methods doesn't show that they're right.", "quantities": [{"quantity": "the barrier to the ligand's uptake, from the lowest earlier minimum, in eV", "methods_and_checks": ["Plane-wave PAW DFT on slabs in the DFT code, with no zero-point terms. A learned potential proposed the structures, r²SCAN+rVV10 converged them, and any other method is a single point on those. This sort of step hasn't been checked against measurements. In a related check of 14 measured bonds of H, O, Cl and I atoms to metals, r²SCAN+rVV10 overbound by a mean 12% (28% in the four with a halogen), where RPBE erred by 5%. RPBE has no dispersion term, so can put a state that dispersion binds, as it does a large adsorbed molecule, far too high. The methods' agreement is therefore also counted without it. Each member's path starts from just one arrangement. So a difference of several tenths of an eV, or as much as a barrier itself, may only reflect the side from which the ligand comes, or a missed path."], "members": [{"member": "1", "note": "Its own record lists a doubt. The barrier counts from before a move of 3.1 Å to the path's start, whose own saddle wasn't located. Its path ends 0.32 eV above the lowest adsorbed product found. ", "r²SCAN+rVV10": 1.11, "rev-vdW-DF2": 0.97, "RPBE": 0.98}, {"member": "4", "note": "Its own record lists a doubt. It counts from a form of the surface 0.15 eV below the prepared one. The barrier counts from before a move of 4.1 Å to the path's start, whose own saddle wasn't located. Its path ends 0.51 eV above the lowest adsorbed product found. ", "r²SCAN+rVV10": 0.98, "rev-vdW-DF2": 0.87, "RPBE": 0.86}, {"member": "9", "note": "Its own record lists a doubt. It counts from a form of the surface 0.38 eV below the prepared one. The barrier counts from before a move of 1.5 Å to the path's start, whose own saddle wasn't located. Its path ends 0.19 eV above the lowest adsorbed product found. ", "r²SCAN+rVV10": 0.73, "rev-vdW-DF2": 0.58, "RPBE": 0.54}], "agreement": {"margin": 0.03, "all methods but RPBE": {"on_each_member's_sign": {"agree": 3, "disagree": 0}, "on_each_pair's_order": {"agree": 3, "disagree": 0}}, "all methods": {"on_each_member's_sign": {"agree": 3, "disagree": 0}, "on_each_pair's_order": {"agree": 3, "disagree": 0}}, "rev-vdW-DF2 against r²SCAN+rVV10": {"on_each_member's_sign": {"agree": 3, "disagree": 0}, "on_each_pair's_order": {"agree": 3, "disagree": 0}, "mean_difference": -0.133, "mean_absolute_difference_as_percent_of_the_mean_size": 14.2, "mean_absolute_difference_in_changes_between_members_as_percent_of_their_mean_size": 10.5}, "RPBE against r²SCAN+rVV10": {"on_each_member's_sign": {"agree": 3, "disagree": 0}, "on_each_pair's_order": {"agree": 3, "disagree": 0}, "mean_difference": -0.147, "mean_absolute_difference_as_percent_of_the_mean_size": 15.6, "mean_absolute_difference_in_changes_between_members_as_percent_of_their_mean_size": 18.4}}}, {"quantity": "the reaction energy of the ligand's uptake, to the lowest adsorbed product found, in eV", "methods_and_checks": ["Plane-wave PAW DFT on slabs in the DFT code, with no zero-point terms. A learned potential proposed the structures, r²SCAN+rVV10 converged them, and any other method is a single point on those. This sort of step hasn't been checked against measurements. In a related check of 14 measured bonds of H, O, Cl and I atoms to metals, r²SCAN+rVV10 overbound by a mean 12% (28% in the four with a halogen), where RPBE erred by 5%. RPBE has no dispersion term, so can put a state that dispersion binds, as it does a large adsorbed molecule, far too high. The methods' agreement is therefore also counted without it."], "members": [{"member": "1", "note": "Its own record lists a doubt.", "r²SCAN+rVV10": 0.33, "rev-vdW-DF2": 0.24, "RPBE": 0.16}, {"member": "4", "note": "Its own record lists a doubt. It counts from a form of the surface 0.15 eV below the prepared one.", "r²SCAN+rVV10": -0.03, "rev-vdW-DF2": -0.09, "RPBE": -0.17}, {"member": "9", "note": "Its own record lists a doubt. It counts from a form of the surface 0.38 eV below the prepared one.", "r²SCAN+rVV10": -0.77, "rev-vdW-DF2": -0.88, "RPBE": -1.02}], "agreement": {"margin": 0.03, "all methods but RPBE": {"on_each_member's_sign": {"agree": 2, "disagree": 0, "too_close_to_tell": 1}, "on_each_pair's_order": {"agree": 3, "disagree": 0}}, "all methods": {"on_each_member's_sign": {"agree": 2, "disagree": 0, "too_close_to_tell": 1}, "on_each_pair's_order": {"agree": 3, "disagree": 0}}, "rev-vdW-DF2 against r²SCAN+rVV10": {"on_each_member's_sign": {"agree": 2, "disagree": 0, "too_close_to_tell": 1}, "on_each_pair's_order": {"agree": 3, "disagree": 0}, "mean_difference": -0.0867, "mean_absolute_difference_as_percent_of_the_mean_size": 23.0, "mean_absolute_difference_in_changes_between_members_as_percent_of_their_mean_size": 4.5}, "RPBE against r²SCAN+rVV10": {"on_each_member's_sign": {"agree": 2, "disagree": 0, "too_close_to_tell": 1}, "on_each_pair's_order": {"agree": 3, "disagree": 0}, "mean_difference": -0.187, "mean_absolute_difference_as_percent_of_the_mean_size": 49.6, "mean_absolute_difference_in_changes_between_members_as_percent_of_their_mean_size": 10.0}}}, {"quantity": "the desorption energy of the lowest adsorbed product found, in eV", "methods_and_checks": ["Plane-wave PAW DFT on slabs in the DFT code, with no zero-point terms. A learned potential proposed the structures, r²SCAN+rVV10 converged them, and any other method is a single point on those. This sort of step hasn't been checked against measurements. In a related check of 14 measured bonds of H, O, Cl and I atoms to metals, r²SCAN+rVV10 overbound by a mean 12% (28% in the four with a halogen), where RPBE erred by 5%. RPBE has no dispersion term, so can put a state that dispersion binds, as it does a large adsorbed molecule, far too high. The methods' agreement is therefore also counted without it."], "members": [{"member": "1", "note": "Its own record lists a doubt.", "r²SCAN+rVV10": 4.4, "rev-vdW-DF2": 3.99, "RPBE": 2.93}, {"member": "4", "note": "Its own record lists a doubt.", "r²SCAN+rVV10": 4.28, "rev-vdW-DF2": 3.86, "RPBE": 2.73}, {"member": "9", "note": "Its own record lists a doubt.", "r²SCAN+rVV10": 3.32, "rev-vdW-DF2": 2.86, "RPBE": 1.71}], "agreement": {"margin": 0.03, "all methods but RPBE": {"on_each_member's_sign": {"agree": 3, "disagree": 0}, "on_each_pair's_order": {"agree": 3, "disagree": 0}}, "all methods": {"on_each_member's_sign": {"agree": 3, "disagree": 0}, "on_each_pair's_order": {"agree": 3, "disagree": 0}}, "rev-vdW-DF2 against r²SCAN+rVV10": {"on_each_member's_sign": {"agree": 3, "disagree": 0}, "on_each_pair's_order": {"agree": 3, "disagree": 0}, "mean_difference": -0.43, "mean_absolute_difference_as_percent_of_the_mean_size": 10.8, "mean_absolute_difference_in_changes_between_members_as_percent_of_their_mean_size": 4.6}, "RPBE against r²SCAN+rVV10": {"on_each_member's_sign": {"agree": 3, "disagree": 0}, "on_each_pair's_order": {"agree": 3, "disagree": 0}, "mean_difference": -1.54, "mean_absolute_difference_as_percent_of_the_mean_size": 38.6, "mean_absolute_difference_in_changes_between_members_as_percent_of_their_mean_size": 13.0}}}, {"quantity": "the reaction energy, to the product in the gas, in eV", "methods_and_checks": ["Plane-wave PAW DFT on slabs in the DFT code, with no zero-point terms. A learned potential proposed the structures, r²SCAN+rVV10 converged them, and any other method is a single point on those. This sort of step hasn't been checked against measurements. In a related check of 14 measured bonds of H, O, Cl and I atoms to metals, r²SCAN+rVV10 overbound by a mean 12% (28% in the four with a halogen), where RPBE erred by 5%. RPBE has no dispersion term, so can put a state that dispersion binds, as it does a large adsorbed molecule, far too high. The methods' agreement is therefore also counted without it."], "members": [{"member": "1", "note": "Its own record lists a doubt.", "r²SCAN+rVV10": 4.73, "rev-vdW-DF2": 4.23, "RPBE": 3.09}, {"member": "4", "note": "Its own record lists a doubt. It counts from a form of the surface 0.15 eV below the prepared one.", "r²SCAN+rVV10": 4.25, "rev-vdW-DF2": 3.77, "RPBE": 2.56}, {"member": "9", "note": "Its own record lists a doubt. It counts from a form of the surface 0.38 eV below the prepared one.", "r²SCAN+rVV10": 2.55, "rev-vdW-DF2": 1.99, "RPBE": 0.69}], "agreement": {"margin": 0.03, "all methods but RPBE": {"on_each_member's_sign": {"agree": 3, "disagree": 0}, "on_each_pair's_order": {"agree": 3, "disagree": 0}}, "all methods": {"on_each_member's_sign": {"agree": 3, "disagree": 0}, "on_each_pair's_order": {"agree": 3, "disagree": 0}}, "rev-vdW-DF2 against r²SCAN+rVV10": {"on_each_member's_sign": {"agree": 3, "disagree": 0}, "on_each_pair's_order": {"agree": 3, "disagree": 0}, "mean_difference": -0.513, "mean_absolute_difference_as_percent_of_the_mean_size": 13.4, "mean_absolute_difference_in_changes_between_members_as_percent_of_their_mean_size": 3.7}, "RPBE against r²SCAN+rVV10": {"on_each_member's_sign": {"agree": 3, "disagree": 0}, "on_each_pair's_order": {"agree": 3, "disagree": 0}, "mean_difference": -1.73, "mean_absolute_difference_as_percent_of_the_mean_size": 45.0, "mean_absolute_difference_in_changes_between_members_as_percent_of_their_mean_size": 10.1}}}]}